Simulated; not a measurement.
{"formula": "Mn2CoSn", "space_group": "Imm2", "property": "dilute substitutional solute", "of": {"solute": "Al"}, "method": {"name": "r²SCAN supercell, relaxed in a fixed cell and corrected for its strain", "program": "dft", "known_error": "In pure non-magnetic metals, plain r²SCAN missed 22 measured heats of solution by 0.13 eV on average and up to 0.5, 32 changes of volume by 0.6 Å³ and up to 3.8, with transition metals' the worst, and 18 bindings with a vacancy by 0.07 eV and up to 0.2, and all three heats at saturation were 0.3 to 0.7 eV too high; no compound was checked; no magnet was checked in this functional."}, "notes": ["One atom of Al took the place of one of Sn or Co or Mn in an antiferromagnetic supercell of 64 atoms that repeats every 10.8 Å, and the atoms were relaxed in the fixed cell. Each of four unlike sites was calculated.", "An element's sites are numbered in the order in which the structure lists them.", "The values leave out spin–orbit coupling.", "The remaining notes are on the crystal's structure and ground state.", "r²SCAN puts the magnetic metals Cr, Fe and Co too low in energy beside many of their compounds, so one that has been made can seem unstable, most of all where that element is among its competing phases. r²SCAN puts grey tin, the reference for Sn, about 0.1 eV per atom too far below white tin, the metal (against the real difference in Mehl et al., arXiv:2010.07168). So a metal's formation energy can be about 0.1 eV too high for each Sn atom, as our fit to measured intermetallics also finds, with a wide scatter. That changes its energy above the hull only where elemental Sn is a competing phase.", "r²SCAN can give a metal moments that are too large, or that the real one lacks, and can choose the wrong order.", "r²SCAN's large moments on Mn made several metals' volumes over 5% too large in our tests."], "caution": "The crystal's structure or ground state is in some doubt; see the notes after the results.", "values": {"replaces": "Sn", "heat_of_solution_from_its_element_eV": -0.85, "chemical_potential_of_the_replaced_atom_for_that_heat_from_its_element_eV": 0.0, "heat_of_solution_at_saturation_eV": -0.25, "change_of_volume_Å3_per_solute_atom": -7.6}, "structure": {"cell": {"a": 3.53, "b": 4.175, "c": 8.188}, "sites": [["Mn", "2a", 0, 0, 0], ["Mn", "2b", 0, 0.5, 0.2531], ["Co", "2a", 0, 0, 0.515], ["Sn", "2b", 0, 0.5, 0.7606]], "relaxed_in": "r²SCAN", "starting_structure": "a calculated one from the Materials Project"}, "ground_state": {"method": "r²SCAN", "program": "dft", "energy_above_hull_meV_per_atom": 142, "magnetic_order": "antiferromagnetic"}, "notes_on_the_results": {"notes": ["Its heat of solution on Sn is −0.85 eV, counted from fcc Al (space group Fm-3m), so dissolving it gives off heat. By these energies the host lies above a mixture of other phases, and so can't grow in equilibrium. The conditions that those would set stand in for its growth, and of them the one that favours the solute most is taken, with a chemical potential, counted from the element at 0 K, of 0.00 eV for Sn, in equilibrium with elemental Sn. The heat would be −0.13 eV on Co, 0.05 eV on Mn1 and 0.09 eV on Mn2, in the growth that favours each. So those differences needn't be site preferences. The Al prefers the site of Sn to that of Co by 0.72 eV where the host is grown poorest in Sn or Co, and the site of Sn to that of Mn1 by 0.90 eV where it is poorest in Mn. At saturation the heat on Sn is −0.25 eV, with chemical potentials, counted from the elements at 0 K, of −0.60 eV for Al and 0.00 eV for Sn, in equilibrium with elemental Sn, solid Mn₂Co from our own calculations, solid CoAl from the Materials Project and solid Mn₃Sn₂ from the Materials Project. That heat depends on how stable solid Mn₂Co really is, for which only a predicted structure was used. With little or no cost even then, it may dissolve far beyond the dilute limit, or form a compound that isn't listed. The host lies 142 meV per atom above its competing phases of other formulas, and is taken as level with them for the chemical potentials, which is a convention: setting them by the host and some of those phases could move a heat by many times that much.", "With the Al on Sn, relaxing moves the nearest atoms: 4 Co by 0.04 Å inwards on average; 8 Mn by 0.07 Å inwards on average. The Al ends 0.07 Å off the site, and as nearest neighbours has 4 Co at 2.62 to 2.93 Å and 8 Mn at 2.67 to 2.78 Å. By the cell's stress and the host's bulk modulus, each atom of Al would shrink the crystal by 7.6 Å³, or 50% of a mean atom's volume. For the fixed cell's strain, 0.01 eV has been taken off its energy there. The Al has next to no moment.", "On Co the Al would change the volume by +6.0 Å³, and has 8 Mn at 2.68 to 2.91 Å and 4 Sn at 2.83 to 2.91 Å. On Mn1 it would change the volume by +0.9 Å³, and has 4 Mn at 2.67 to 2.92 Å, 4 Co at 2.71 Å and 4 Sn at 2.83 to 2.92 Å. On Mn2 it would change the volume by +0.7 Å³, and has 4 Co at 2.59 to 2.97 Å, 4 Mn at 2.67 to 2.93 Å and 4 Sn at 2.77 Å.", "No site between the atoms was calculated. Each cell was relaxed again after the Al had been pushed 0.3 Å off its place, so that no symmetry could hold it. That gained no more than 0.02 eV. A lower form may still have been missed. Zero-point motion and the entropy of vibrations are left out.", "The remaining notes are on the crystal's structure and ground state.", "The crystal's relaxation began in space group F-43m with 4 atoms in the primitive cell, and didn't keep that symmetry.", "Against the structure on which the magnetic orders were first compared, the lowest one's relaxation strains the crystal by up to 26.4% and shifts atoms by up to 0.05 Å."]}, "run_times": {"this_property": ["Choice of a supercell: 2 s on 16 vCPUs (AMD EPYC).", "r²SCAN single point (8 atoms, 1,152 k-points, spin-polarised): 22 s on 16 vCPUs (AMD EPYC).", "r²SCAN single point, 6 runs (spin-polarised): from 15 s (8 atoms, 1,152 k-points) to 5.6 min (64 atoms, 144 k-points) on 16 vCPUs (AMD EPYC), summing to 21 min.", "r²SCAN relaxation in a fixed cell, 12 runs (64 atoms, 16 k-points, spin-polarised): from 81 s (4 steps) to 3.2 min (5 steps) on 16 vCPUs (AMD EPYC), summing to 24 min.", "Together these used 12 vCPU-hours.", "Its runs, timed or not, include those on the perfect crystal, but not any shared ones behind its elements' energies and its competing phases."]}}